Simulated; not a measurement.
{"formula": "TeO3", "space_group": "Pnna", "property": "large polarons", "method": {"name": "r²SCAN, by Fröhlich's model and Feynman's solution of it, from the band masses, the Born charges and the vibrations at Γ", "program": "dft", "known_error": "In our tests on six simple semiconductors and halides, the electrons' coupling lay within 20% of the value that follows from measurements in five (listed by Devreese, arXiv:cond-mat/0004497) and was half of it in CuCl (whose measured phonon we took from memory), and holes, edges of d or f bands and compounds of Pb, Bi or Po weren't tested."}, "notes": ["Spin–orbit coupling is left out. Where an edge is made of the levels of Te, other than s levels, it can change that carrier's mass severalfold, and the other values change with the mass.", "Masses are in electron masses, at the polar phonons' energy from each band edge, and α is the Fröhlich coupling. The model leaves out short-range forces, which can trap a carrier whatever its α.", "The remaining notes are on the crystal's structure and ground state.", "The gap in r²SCAN is typically 20 to 30% too narrow, by our tests."], "caution": "Some of these results are doubtful; see the notes after them.", "values": {"electron_frohlich_coupling": 1.39, "electron_polaron_binding_meV": 102, "electron_polaron_mass_m_e": 0.57, "hole_frohlich_coupling": 3.76, "hole_polaron_binding_meV": 284, "hole_polaron_mass_m_e": 8.4, "mean_longitudinal_polar_phonon_meV": 72}, "structure": {"cell": {"a": 5.141, "b": 4.819, "c": 8.363}, "sites": [["Te", "4c", 0.25, 0, 0.0925], ["O", "4d", 0.1136, 0.25, 0.25], ["O", "8e", 0.065, 0.2133, 0.9266]], "relaxed_in": "r²SCAN", "starting_structure": "a calculated one from the Alexandria database"}, "ground_state": {"method": "r²SCAN", "program": "dft", "energy_above_hull_meV_per_atom": 42, "magnetic_order": "none"}, "notes_on_the_results": {"notes": ["ε∞ is 3.79 and ε₀ is 8.64, and 1/ε∞ − 1/ε₀, as a mean over directions, is 0.148. The longitudinal polar modes that screen most lie between 40 and 102 meV.", "Electrons, at Γ: the conductivity mass is 0.44, and α uses ⟨√m⟩² = 0.45. Summed over the polar modes, α is 1.39, and with a mean phonon of 72 meV the length √(ħ/2mω) is 10.9 Å. The polaron is bound by 102 meV, and its mass is 0.57.", "Holes, at Γ: the conductivity mass is 2.8, and α uses ⟨√m⟩² = 3.2. Summed over the polar modes, α is 3.76, and with a mean phonon of 71 meV the length √(ħ/2mω) is 4.0 Å. The polaron is bound by 284 meV, and its mass is 8.4. With the band's anisotropy, the coupling is taken to add to the polaron's mass as α = 4.46 would in a round band. By direction and band, the masses run from about 1.4 to 7.9 or more, so one mass stands for them only roughly. So heavy a carrier, with so short a length, may really be a small polaron, which this model doesn't describe.", "The remaining notes are on the crystal's structure and ground state.", "The crystal lies 42 meV per atom above another structure of this formula, a measured one (COD 7035629) in space group R-3c."]}, "run_times": {"this_property": ["r²SCAN DFPT Γ-point phonons, permittivity and Born charges with their ground state (16 atoms, 72 k-points, further k-points of its own for the field's response): 72 s on 16 vCPUs (Intel Xeon).", "r²SCAN single point with band energies (16 atoms, 48 k-points, bands at 56 k-points): 10 s on 4 vCPUs (AMD EPYC).", "Together these used 20 vCPU-minutes."]}}